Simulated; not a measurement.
{"formula": "ScCo2As2", "space_group": "P4/nmm", "property": "electric field gradients and quadrupole couplings", "method": {"name": "r²SCAN", "program": "dft", "known_error": "In our tests on 74 crystals, none a known magnet or with a U, 83 quadrupole couplings lay typically 10% from the measured ones, but small ones can be far off, and in four salts with nearly degenerate d orbitals Fe's Mössbauer splittings were mostly 1.6 to 3 times too large."}, "notes": ["The gradients are for atoms at rest. Vzz is the tensor's principal value of largest size. A coupling is the size of eQVzz/h, for the isotope's tabulated quadrupole moment Q (Stone, IAEA, INDC(NDS)-0833, 2021). A site's number counts its element's sites in the structure's order.", "The gradients are those of the magnetic state, whose order, uneven filling of the orbitals or slight distortion can give a site a gradient or an asymmetry that the structure's symmetry forbids. Where it makes a site's atoms differ, the largest is given. An NQR line leaves out the hyperfine field of that order, which would split it.", "The remaining notes are on the crystal's structure and ground state.", "r²SCAN puts the magnetic metals Cr, Fe and Co too low in energy beside many of their compounds, so one that has been made can seem unstable, most of all where that element is among its competing phases.", "r²SCAN can give a metal moments that are too large, or that the real one lacks, and can choose the wrong order."], "caution": "Some of these results are doubtful; see the notes after them.", "values": {"sites": {"Sc": {"Vzz_1e21_V_per_m2": -0.01}, "Co1": {"Vzz_1e21_V_per_m2": -3.27, "asymmetry": 0.0, "isotope": "59Co", "quadrupole_coupling_size_MHz": 33.2, "highest_NQR_line_MHz": 7.11}, "Co2": {"Vzz_1e21_V_per_m2": -3.43, "asymmetry": 0.0, "isotope": "59Co", "quadrupole_coupling_size_MHz": 34.8, "highest_NQR_line_MHz": 7.46}, "As1": {"Vzz_1e21_V_per_m2": -7.1, "asymmetry": 0.0, "Vzz_axis": "along c", "isotope": "75As", "quadrupole_coupling_size_MHz": 53.4, "highest_NQR_line_MHz": 26.7}, "As2": {"Vzz_1e21_V_per_m2": -3.72, "asymmetry": 0.0, "Vzz_axis": "along c (towards a neighbouring Co)", "isotope": "75As", "quadrupole_coupling_size_MHz": 27.9, "highest_NQR_line_MHz": 14.0}}}, "structure": {"origin_choice": 2, "cell": {"a": 3.995, "c": 9.145}, "sites": [["Sc", "2c", 0.25, 0.25, 0.2503], ["Co", "2a", 0.75, 0.25, 0], ["Co", "2c", 0.25, 0.25, 0.6185], ["As", "2b", 0.75, 0.25, 0.5], ["As", "2c", 0.25, 0.25, 0.865]], "relaxed_in": "r²SCAN", "starting_structure": "a calculated one from the Alexandria database"}, "ground_state": {"method": "r²SCAN", "program": "dft", "energy_above_hull_meV_per_atom": 166, "magnetic_order": "ferromagnetic", "kind_of_order_is_decided_in_this_method": false}, "notes_on_the_results": {"notes": ["By Löwdin's projections, As1's p orbital along the axis of Vzz holds 1.37 electrons, and the two across it 1.16 each on average; As2's p orbital along the axis of Vzz holds 1.30 electrons, and the two across it 1.32 each on average. These counts move charge from anions to cations, so they compare only between sites with like neighbours, and to about 0.03 electron. In our tests such counts followed large changes of a gradient, but not always those of about 10%.", "At Sc, Co1 and Co2, a coarser mesh of k-points may change the gradient by up to a quarter, or by 0.04 × 10²¹ V/m² where it is small.", "At Sc the asymmetry comes out as 0.00, and 45Sc's coupling and highest NQR line as 0.045 and 0.01 MHz. Only Vzz is given as a value, and it shows only that the gradient is near zero, since in a metal so small a one may be mostly the k-mesh's noise.", "The remaining notes are on the crystal's structure and ground state.", "The magnetic order is undecided, since the lowest states are too close to rank with confidence."]}, "run_times": {"this_property": ["r²SCAN single point with electric field gradients, 2 runs (10 atoms, spin-polarised): 65 s (1,210 k-points) and 3.3 min (2,700 k-points) on 16 vCPUs (Intel Xeon).", "r²SCAN single point (10 atoms, 1,024 k-points, spin-polarised): 66 s on 16 vCPUs (Intel Xeon).", "Together these used 88 vCPU-minutes."]}}